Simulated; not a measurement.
{"formula": "Zr4CoCu3", "space_group": "Pmm2", "property": "magnetic moments under pressure", "method": {"name": "r²SCAN, from cells of slightly less and more volume with the shape and atoms relaxed, at 0 K", "program": "dft", "known_error": "In our tests of r²SCAN on three strongly magnetic metals, the net moment's fall with pressure was within 12% of the measured one in two of them, but three times too small in YFe₂, and in 29 crystals whose d ln m/d ln V was 1 or more, another meta-GGA found no magnetic order in half, and typically differed by a factor of two in the rest."}, "notes": ["The remaining notes are on the crystal's structure and ground state.", "r²SCAN puts the magnetic metals Cr, Fe and Co too low in energy beside many of their compounds, so one that has been made can seem unstable, most of all where that element is among its competing phases.", "r²SCAN can give a metal moments that are too large, or that the real one lacks, and can choose the wrong order."], "caution": "Some of these results are doubtful; see the notes after them.", "structure": {"cell": {"a": 3.265, "b": 4.16, "c": 10.171}, "sites": [["Zr", "1a", 0, 0, 0], ["Zr", "1b", 0, 0.5, 0.2984], ["Zr", "1c", 0.5, 0, 0.5178], ["Zr", "1d", 0.5, 0.5, 0.7938], ["Co", "1a", 0, 0, 0.7344], ["Cu", "1b", 0, 0.5, 0.5759], ["Cu", "1c", 0.5, 0, 0.2265], ["Cu", "1d", 0.5, 0.5, 0.0775]], "relaxed_in": "r²SCAN", "starting_structure": "a calculated one from the Alexandria database"}, "values": {"log_moment_slope_with_log_volume": 2.03, "hydrostatic_bulk_modulus_GPa": 126}, "ground_state": {"method": "r²SCAN", "program": "dft", "energy_above_hull_meV_per_atom": 35, "magnetic_order": "antiferromagnetic"}, "notes_on_the_results": {"notes": ["With 2% less and more volume (steps of 0.02 in ln V), and the shape and atoms relaxed, in the same magnetic order, the pressure changes by +2.62 and −2.42 GPa, which is a bulk modulus of 126 GPa. Each 1% of volume changes a by 0.40%, b by 0.29% and c by 0.30%.", "The integral of the spin density's size, which is 0.38 μB per atom, changes by −4.13% when squeezed and by +3.99% when stretched, so d ln m/d ln V is 2.03.", "In this method a strain lowers the structure's energy, so it is mechanically unstable, and these results are for it with its symmetry kept."]}, "run_times": {"this_property": ["r²SCAN relaxation in a fixed cell, 6 runs (16 atoms, 320 k-points, spin-polarised): from 65 s (2 steps) to 1.8 min (4 steps) on 16 vCPUs (AMD EPYC), summing to 8.9 min."]}}